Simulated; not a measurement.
{"formula": "Tl2CS3", "space_group": "C2/c", "property": "lattice thermal conductivity", "of": {"temperature_K": 600}, "method": {"name": "the phonons' Boltzmann equation with three-phonon, four-phonon and isotope scattering, and wave-like tunnelling between branches, on forces from r²SCAN+rVV10", "program": "The DFT code, phono3py 4.13 and FourPhonon 1.3, with our own scripts for the force constants", "known_error": "In our tests near 300 K, some in PBEsol, crystals that were too anharmonic for this method or had imaginary modes came out at 0.3 to 4 times the measured value."}, "notes": ["The crystal is taken as perfectly ordered, and any mixing of its elements on one kind of site, as in a solid solution, would usually lower the conductivity, and greatly if their masses differ widely.", "Wavevectors q are in the reciprocal axes of the conventional cell.", "The vibrations are calculated without spin–orbit coupling, which can shift them with such heavy atoms.", "The remaining notes are on the crystal's structure and ground state.", "The gap in r²SCAN+rVV10 is typically 20 to 30% too narrow, by our tests."], "caution": "Some of these results are doubtful; see the notes after them.", "structure": {"cell": {"a": 11.363, "b": 6.228, "c": 9.117, "beta": 118.25}, "sites": [["Tl", "8f", 0.1614, 0.3239, 0.1299], ["C", "4e", 0, 0.9544, 0.25], ["S", "4e", 0, 0.6782, 0.25], ["S", "8f", 0.1127, 0.0936, 0.4212]], "relaxed_in": "r²SCAN+rVV10", "starting_structure": "a calculated one from the Materials Project"}, "values": {"conductivity_W_per_m_K": null}, "ground_state": {"method": "r²SCAN+rVV10", "program": "dft", "energy_above_hull_meV_per_atom": 90, "magnetic_order": "none"}, "notes_on_the_results": {"notes": ["The conductivity isn't settled, since at 600 K the calculated widths of its phonons are on average 33.9% of their frequencies, counting none as over 100%, and we trust this perturbation theory only up to 8%. Without four-phonon scattering, whose calculated rates are unsure once they are so high, the mean width would be 13.3%. The fitted force constants give no imaginary phonon.", "The solution itself came to 0.28 W/(m K), as a mean over directions. That and the figures below may be far off, and count as no values. In our tests, crystals that were too anharmonic mostly came out at 0.4 to 0.9 times their measured conductivities, but CuI at 4 times. The force constants were fitted to the forces in 118 randomly displaced supercells, with Born charges found by perturbation theory with r²SCAN.", "By direction, the solution came to 0.18 W/(m K) along a, 0.31 along b and 0.27 along c, and its principal values are 0.17, 0.31 and 0.36. The lowest lies 14° from a.", "The heat capacity is 1.65 MJ/(m³ K). In displacements as large as classical thermal motion's, the cubic forces are 26% of the harmonic ones. The strongest bonds set that figure, which says little of a loosely held atom. Over all the modes, most of which carry little heat, the phonons' widths are on average 33.9% of their frequencies, and would be 13.3% without four-phonon scattering. Four-phonon collisions make 47% of the scattering of those that carry the heat.", "Half of the heat is carried by phonons below 17 cm⁻¹, and nine tenths below 120, in a spectrum that reaches 912 and whose widest gap runs from 513 to 885. Half is carried by free paths of over 2.2 nm, in modes that hold 0.49% of the heat capacity. Half is carried by phonons that are faster than 1.1 km/s, and half by those that live longer than 1.7 ps. These medians follow whichever modes still carry the heat, so more scattering can raise them. Those figures are of the mean over directions. In the worst one, half of the heat is carried by modes that hold 0.33% of the heat capacity, and the carriers' velocities have a median component that way of 0.81 km/s, and their lifetimes a median of 1.6 ps. In the best, those are 0.29%, 0.78 km/s and 1.9 ps.", "By frequency, in steps of 20 cm⁻¹ from zero, the shares of the heat are 57, 17, 8, 1, 3, 3, 3 and 2%, with 5% above 160. By branch, counted from the lowest at each wavevector, the first 6 carry 15, 27, 24, 2, 3 and 3%, and the other 30 together 26%.", "These are the 8 modes with the largest shares of the heat on this mesh of 770 wavevectors, each with its number of equivalent wavevectors, its frequency, speed and lifetime, and their joint share: branch 2 at q = (0, 0, 1/7), ×2, 8 cm⁻¹, 1.4 km/s, 23 ps, 5.7%; branch 3 at q = (0, 0, 1/7), ×2, 15 cm⁻¹, 2.3 km/s, 7.4 ps, 5.0%; branch 3 at q = (0, 1/11, 0), ×2, 9 cm⁻¹, 1.9 km/s, 9.0 ps, 3.3%; branch 2 at q = (0, 1/11, 1/7), ×4, 10 cm⁻¹, 1.5 km/s, 6.0 ps, 2.8%; branch 3 at q = (0, 1/11, 1/7), ×4, 16 cm⁻¹, 2.0 km/s, 2.7 ps, 2.3%; branch 3 at q = (1/5, 0, −1/7), ×2, 16 cm⁻¹, 2.4 km/s, 2.6 ps, 2.0%; branch 3 at q = (1/5, 0, 0), ×2, 16 cm⁻¹, 2.1 km/s, 3.0 ps, 1.8%; branch 3 at q = (1/5, 1/11, −1/7), ×4, 19 cm⁻¹, 2.1 km/s, 1.7 ps, 1.6%. The modes nearest Γ also stand for the longer waves that the mesh misses, so their shares, and those of the lowest frequencies, depend on the mesh. The four-phonon rates are sampled at random, so the lifetime and share of a mode that is scattered mostly that way can be far off.", "It would be 29% higher without four-phonon scattering, the same with one isotope of each element, and the same by relaxation times. Tunnelling between modes gives 80% of it, or 0.22 W/(m K), which is left out of the shares of the heat above. Our own correction for the longest sound waves, which phono3py's mesh samples poorly, gives 3% of the conductivity. In grains of 100 nm, whose walls scatter every phonon, it is 0.28 W/(m K), or 100% as much. That includes 0.22 W/(m K) of tunnelling, which was calculated again with the walls' scattering added to the modes' widths. Of the heat in those grains, tunnelling aside, half is carried below 19 cm⁻¹ and nine tenths below 123, and the lowest three branches carry 64%. With tunnelling, the conductivity within such a grain is 0.18 W/(m K) along a, 0.30 along b and 0.27 along c. Tunnelling isn't calculated again for the mean values without four-phonon scattering and with one isotope of each element, but is held at 0.22 W/(m K).", "By the fitted force constants, the lowest optical mode at Γ is 31 cm⁻¹, moving the atoms mostly along a, with 96% of its kinetic energy on Tl; and the lowest mode of the waves that double the cell, at q = (0, 0, 1/2), is 18 cm⁻¹, with 89% of its kinetic energy on Tl. Under 40 cm⁻¹ the fit can be off by tens of cm⁻¹, and can hide a weak instability. A mode can be low because its atoms are heavy, so these shares needn't show which atom is held most loosely.", "At 600 K its phonons are strongly damped. Heat then also shifts their frequencies, which is left out, and can change the value by a third or more. The widths and the four-phonon share may be too high, and the conductivity too low, since the crystal has stiff bonds, with phonons up to 912 cm⁻¹, and where such bonds swing, as in a molecular ion, this method can overstate four-phonon scattering.", "A separate calculation of its harmonic spectrum, by frozen waves, found no imaginary mode at its own wavevectors.", "The remaining notes are on the crystal's structure and ground state.", "The crystal's relaxation moved far from the starting structure."]}, "run_times": {"this_property": ["Drawing of randomly displaced supercells: 1 s on 4 vCPUs (Intel Xeon).", "r²SCAN+rVV10 single point, 122 runs: from 5 s (36 atoms, 2×2×2 k-mesh) to 20 s (60 atoms, 2×2×2 k-mesh) on 16 vCPUs, summing to 22 min.", "r²SCAN DFPT permittivity and Born charges with their ground state (12 atoms, 60 k-points, further k-points of its own for the field's response): 20 s on 16 vCPUs (AMD EPYC).", "phono3py and FourPhonon, phonon Boltzmann transport with three-phonon scattering and randomly sampled four-phonon processes, after a fit of force constants to given forces (12 atoms, 770 three-phonon q-points): 5.9 min on 16 vCPUs (Intel Xeon).", "Together these used 7.6 vCPU-hours."]}}